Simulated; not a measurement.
{"formula": "C5H7N3", "space_group": "P2_12_12_1", "property": "band gap", "method": {"name": "HSE06, without phonons or spin–orbit coupling, but for the values that name the coupling", "program": "dft", "known_error": "In our tests on crystals of molecules or rare-gas atoms, HSE06's gap was 2 to 4.6 eV narrower than our G₀W₀'s and 3.8 narrower than one measured band gap, though 0.3 above one edge of absorption."}, "notes": ["Coordinates of k are in the reciprocal axes of the conventional cell."], "values": {"band_gap_eV": 4.3, "gap_type": "indirect", "valence_top_at": "Γ", "conduction_bottom_at": "zone-boundary point k = (0.5, 0, 0)", "least_direct_gap_eV": 4.38, "least_direct_gap_at": "Γ", "band_gap_with_spin_orbit_eV": 4.29}, "structure": {"cell": {"a": 5.552, "b": 7.121, "c": 12.466}, "sites": [["C", "4a", 0.0335, 0.0402, 0.3589], ["C", "4a", 0.0602, 0.5478, 0.9523], ["C", "4a", 0.1213, 0.5899, 0.0571], ["C", "4a", 0.205, 0.0856, 0.9952], ["C", "4a", 0.2492, 0.9459, 0.3872], ["H", "4a", 0.0594, 0.6723, 0.6668], ["H", "4a", 0.0378, 0.1544, 0.0179], ["H", "4a", 0.0843, 0.0385, 0.7407], ["H", "4a", 0.1065, 0.0585, 0.1971], ["H", "4a", 0.1575, 0.6663, 0.2611], ["H", "4a", 0.1825, 0.5859, 0.8877], ["H", "4a", 0.2106, 0.3389, 0.5743], ["N", "4a", 0.022, 0.574, 0.2455], ["N", "4a", 0.1002, 0.1217, 0.8066], ["N", "4a", 0.1455, 0.9623, 0.5754]], "relaxed_in": "r²SCAN+rVV10", "starting_structure": "a measured one from the Crystallography Open Database"}, "ground_state": {"method": "r²SCAN+rVV10", "program": "dft", "energy_above_hull_meV_per_atom": 127, "band_gap_eV": 3.5, "magnetic_order": "none"}, "notes_on_the_results": {"notes": ["The gap with spin–orbit coupling is HSE06's, less the 0.01 eV that the coupling takes from the gap in r²SCAN on this structure."]}, "run_times": {"this_property": ["HSE06 single point with band energies (60 atoms, 18 k-points, bands at 6 k-points): 21 s on 16 vCPUs (AMD EPYC 9R45).", "r²SCAN single point (60 atoms, 24 k-points): 20 s on 4 vCPUs (AMD EPYC 9R45).", "r²SCAN single point (60 atoms, 80 k-points): 19 s on 16 vCPUs (Intel Xeon).", "r²SCAN single point with band energies, 2 runs (60 atoms, 24 k-points): 9 s (bands at 8 k-points) and 25 s (bands at 61 k-points) on 16 vCPUs (Intel Xeon).", "r²SCAN+SOC single point with band energies (60 atoms, 24 k-points, with a search for the band edges over many further k-points): 2.0 min on 16 vCPUs (Intel Xeon).", "Together these used 54 vCPU-minutes.", "Of these, the runs added for a study of the band edges with spin–orbit coupling (methods run: r²SCAN, r²SCAN+SOC) used 48 vCPU-minutes.", "A calculation may also rest on runs that weren't added for it."]}}